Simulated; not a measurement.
{"formula": "CsGaH2", "space_group": "Pnma", "property": "band gap under pressure", "method": {"name": "r²SCAN, from cells of slightly less and more volume with the shape and atoms relaxed, at 0 K", "program": "dft", "known_error": "In our tests of r²SCAN on nine mostly stiff crystals without moments, the gap's dE/d ln V was on average 1.0 eV from the measured one and its dE/dP 7 meV per GPa, though a soft crystal's error per GPa can be many times that."}, "notes": ["The remaining notes are on the crystal's structure and ground state.", "The gap in r²SCAN is typically 20 to 30% too narrow, by our tests."], "caution": "Some of these results are doubtful; see the notes after them.", "structure": {"cell": {"a": 7.858, "b": 4.555, "c": 9.994}, "sites": [["Cs", "4c", 0.1213, 0.25, 0.1748], ["Ga", "4c", 0.0603, 0.25, 0.5302], ["H", "4c", 0.1015, 0.25, 0.6922], ["H", "4c", 0.261, 0.25, 0.4772]], "relaxed_in": "r²SCAN", "starting_structure": "a guess, made by putting other elements into another crystal's structure, and relaxing or resizing it with learned potentials"}, "values": {"gap_slope_with_pressure_meV_per_GPa": -3.7, "gap_slope_with_log_volume_eV": 0.05, "least_direct_gap_slope_with_log_volume_eV": -0.54, "hydrostatic_bulk_modulus_GPa": 14.9}, "ground_state": {"method": "r²SCAN", "program": "dft", "energy_above_hull_meV_per_atom": 0, "band_gap_eV": 1.59, "magnetic_order": "none"}, "notes_on_the_results": {"notes": ["With 2% less and more volume (steps of 0.02 in ln V), and the shape and atoms relaxed, the pressure changes by +0.31 and −0.28 GPa, which is a bulk modulus of 14.9 GPa. Each 1% of volume changes a by 0.34%, b by 0.14% and c by 0.52%.", "The r²SCAN gap changes by +1 meV when squeezed and by +3 meV when stretched, so dE/d ln V is 0.05 eV and dE/dP is −3.7 meV per GPa. The two sides differ, so that slope is rough.", "The least direct gap changes by +10 meV when squeezed and by −11 meV when stretched, so its dE/d ln V is −0.54 eV and its dE/dP is 36.3 meV per GPa.", "A slope of under 1 eV in the volume is within the method's error, so even its sign is unsure."]}, "run_times": {"this_property": ["r²SCAN relaxation in a fixed cell, 8 runs (16 atoms, 108 k-points): from 10 s (3 steps) to 24 s (4 steps) on 16 vCPUs (Intel Xeon), summing to 2.3 min.", "r²SCAN single point with band energies, 3 runs (16 atoms, 45 k-points, bands at 40 k-points): 4 to 10 s each on 16 vCPUs, summing to 22 s.", "Together these used 43 vCPU-minutes."]}}